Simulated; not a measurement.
{"formula": "K2Ag2HfTe4", "space_group": "C222", "property": "spin–orbit splittings at the band edges", "method": {"name": "r²SCAN with spin–orbit coupling", "program": "dft", "known_error": "In our tests on 11 semiconductors with no atom heavier than tellurium, r²SCAN's split-off energies were typically 5% under the measured ones (in Carrier and Wei, arXiv:cond-mat/0403409), while its gaps are usually too narrow, and its spin splittings have had only one test against measurement (Sakano et al., arXiv:1205.3005)."}, "notes": ["The bands, and so the gap, were made self-consistent with spin–orbit coupling, with no atom moved.", "Coordinates of k are in the reciprocal axes of the conventional cell.", "The remaining notes are on the crystal's structure and ground state.", "r²SCAN+rVV10 puts Cu's and Ag's filled d levels too high, so such a compound's gap is typically 0.6 to 1.1 eV too narrow, and can close."], "values": {"r²SCAN_gap_without_the_coupling_eV": 1.64, "r²SCAN_gap_with_the_coupling_eV": 1.63, "valence_top_at": "near k = (0.03, 0, 0.49)", "conduction_bottom_at": "near k = (0.01, 1, 0.01)", "valence_spin_splitting_meV": 10, "valence_spin_splitting_coefficient_α_eV_Å": 0.19, "conduction_spin_splitting_meV": 6, "conduction_spin_splitting_coefficient_α_eV_Å": 0.23}, "structure": {"cell": {"a": 6.384, "b": 14.594, "c": 6.373}, "sites": [["K", "4k", 0.25, 0.25, 0.2517], ["Ag", "2a", 0, 0, 0], ["Ag", "2c", 0.5, 0, 0.5], ["Hf", "2b", 0, 0.5, 0], ["Te", "8l", 0.2423, 0.3864, 0.7579]], "relaxed_in": "r²SCAN+rVV10", "starting_structure": "a calculated one, made by putting other elements into a structure from the Materials Project or the Crystallography Open Database and relaxing it with the learned potential PET-OMat"}, "ground_state": {"method": "r²SCAN+rVV10", "program": "dft", "energy_above_hull_meV_per_atom": 16, "magnetic_order": "none"}, "notes_on_the_results": {"notes": ["Without the coupling, neither edge is a threefold level that lies clear of the other bands, so no split-off energy is given.", "Spins at the valence edge: the band's two branches lie 10 meV apart. The edge lies 0.028 Å⁻¹ from the zone-boundary point k = (0, 0, 0.5), where time reversal makes them meet, and 1.9 meV higher than the band there. Near that point they part by 2αk, with a linear coefficient α of 0.19 eV Å along [1 0 0], 0.11 along [0 1 0], and next to nothing at right angles to both. The spins point towards the point or away from it, in a radial pattern, one way where k lies along [0 0 1] and the other way where it lies across that. Their component along any one axis makes up at most 74% of their squared length, with each direction of k weighted by its splitting squared. Rashba's pattern makes up 0% of the spins' squared length, with the same weights.", "Spins at the conduction edge: the band's two branches lie 6.3 meV apart. The edge lies 0.015 Å⁻¹ from the zone-boundary point k = (0, 1, 0), where time reversal makes them meet, and under 1 meV lower than the band there. Near that point they part by 2αk, with a linear coefficient α of 0.23 eV Å along [1 0 0], 0.12 along [0 0 1], and next to nothing at right angles to both. The spins point towards the point or away from it, in a radial pattern, one way where k lies along [1 0 0] and the other way where it lies across that. Their component along any one axis makes up at most 77% of their squared length, with each direction of k weighted by its splitting squared. Rashba's pattern makes up 0% of the spins' squared length, with the same weights."]}, "run_times": {"this_property": ["r²SCAN single point, 2 runs (9 atoms): 10 s (36 k-points) and 25 s (128 k-points) on 4 vCPUs (Intel Xeon).", "r²SCAN single point with band energies, 3 runs (9 atoms, 36 k-points): from 18 s (bands at 16 k-points) to 43 s (bands at 63 k-points) on 4 vCPUs (Intel Xeon), summing to 81 s.", "r²SCAN+SOC single point with band energies (9 atoms, 36 k-points, with a search for the band edges over many further k-points): 56 s on 16 vCPUs (Intel Xeon).", "Together these used 23 vCPU-minutes."]}}